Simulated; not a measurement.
{"formula": "HfNi4Ir", "space_group": "F-43m", "property": "phonon-limited electrical resistivity", "method": {"name": "An attempt at harmonic phonons and their coupling to the electrons by linear response in r²SCAN, without spin–orbit coupling, and then at the Boltzmann equation, whose result our own script scales to the converged plasma energy", "program": "dft", "known_error": "In our tests it gave 0.35 to 1.6 times the measured resistivities of 37 compounds, and typically 0.85 times."}, "notes": ["Its metals are perfectly ordered here, and a real alloy of them may not be. The resistivity is the ordered model's. Scattering by disorder is left out, and can far outweigh the phonons', so the disordered alloy's may be many times higher.", "Spin fluctuations are left out, and if they are strong here they would add to the resistivity. Spin–orbit coupling is left out, which may matter with Ir."], "caution": "Some of these results are doubtful; see the notes after them.", "values": {"resistivity_300K_microohm_cm": null}, "structure": {"cell": {"a": 6.681}, "sites": [["Hf", "4a", 0, 0, 0], ["Ni", "16e", 0.6235, 0.6235, 0.6235], ["Ir", "4c", 0.25, 0.25, 0.25]], "relaxed_in": "r²SCAN", "starting_structure": "a calculated one from the Alexandria database"}, "ground_state": {"method": "r²SCAN", "program": "dft", "energy_above_hull_meV_per_atom": 1, "magnetic_order": "ferromagnetic"}, "notes_on_the_results": {"notes": ["No value is given. The ground state has moments, which a run in PBEsol didn't keep, and this calculation is of the crystal without them.", "The run's numbers follow all the same. They may be far off.", "The DFT code relaxed the crystal again in r²SCAN, where its volume is 0.4% smaller. Linear response gave its harmonic phonons and their coupling to the electrons, on a mesh that stands for a supercell 12 Å wide. The electrons' smearing of 0.4 eV, with which the phonons were calculated, can hide a weak charge-density wave. For the sums over the Fermi surface, the phonons and their coupling were interpolated onto a much denser mesh.", "By the Boltzmann equation, phonons give a perfect crystal 48.2 μΩ cm at 300 K.", "Carriers, in r²SCAN: a plasma energy of 2.44 eV, 1.11 states per eV per atom at the Fermi level, and a root mean square speed of 0.16 × 10⁶ m/s.", "Scattering: λ = 0.25, and λ_tr = 0.33 with each collision counted by how much it turns the current. Half of λ_tr comes from phonons under 16.6 meV. The lifetime, by Drude's formula, is 17.0 fs.", "In μΩ cm, the resistivity is 1207 λ_tr over the square of the plasma energy in eV, times 0.94 for how fully 300 K excites the phonons, and times 0.76 for the rest: the current favours the states that scatter least, and the bands change within kT of the Fermi level. With only the temperature and the phonons' excitation changed, as in Ziman's formula, it rises by 0.370% per K at 300 K, and falls to 6.95 μΩ cm at 77 K, where that formula errs high. Half of the resistivity at 77 K comes from phonons under 15.0 meV.", "The mean free path, weighted by the current, is 3.38 nm. A square wire 8 nm wide along an edge of the cubic cell would have 66.6 μΩ cm, if its walls scatter every electron diffusely. Wires in other directions may differ: in our two tests on cubic metals, they gave up to 7% more in NiAl, and about twice as much in ReO₃.", "By Drude's formula, the resistivity is scaled from the plasma energy on the Fermi surface's mesh to the converged one. The mean free path isn't scaled, and its change with the mesh isn't given. With an eighth of the points on the mesh for the Fermi surface, the resistivity comes out within 1%, and the wire's differs by 1%. The density of states on the mesh for the Fermi surface is 4% above the converged one, so λ is probably about as much too high. The figure that is given for the states at the Fermi level is the converged one, and not the mesh's. The phonons' own mesh wasn't refined. At q = (0.5, 0.5, 0.5) in the reciprocal axes of the cell that is given, where a distortion would double the primitive cell, the phonons are merely interpolated, so an instability there could be missed.", "The remaining notes are on the crystal's structure and ground state.", "DFT often gives a metal weak moments that the real one lacks, so this one's may not be real."]}, "run_times": {"this_property": ["r²SCAN single point, 2 runs (6 atoms): 6 s (5×5×5 k-mesh) and 12 s (11×11×11 k-mesh) on 4 vCPUs (Intel Xeon).", "r²SCAN relaxation (6 atoms, 8×8×8 k-mesh, 5 steps): 14 s on 4 vCPUs (Intel Xeon).", "r²SCAN DFPT electron–phonon coupling with its ground state, Boltzmann resistivity and Eliashberg equations (6 atoms, 432 k-points, 16-point q-mesh, 16,000-point fine k- and q-mesh): 41 min on 16 vCPUs (Intel Xeon).", "Together these used 11 vCPU-hours."]}}